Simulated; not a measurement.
{"formula": "Cs2NaInI4", "space_group": "P2/m", "property": "band gap", "method": {"name": "HSE06, without phonons or spin–orbit coupling, but for the values that name the coupling", "program": "dft", "known_error": "In our tests on 31 oxides and halides of Zn, Cd, Ga, In, Ge, Sn or Sb, HSE06's gap was nearly always narrower than the measured one, by 0.55 eV on average."}, "notes": ["The change that spin–orbit coupling makes to the gap is from HSE06 made self-consistent with it.", "Coordinates of k are in the reciprocal axes of the conventional cell."], "structure": {"cell": {"a": 8.768, "b": 4.995, "c": 8.874, "beta": 108.63}, "sites": [["Cs", "1a", 0, 0, 0], ["Cs", "1e", 0.5, 0.5, 0], ["Na", "1f", 0, 0.5, 0.5], ["In", "1g", 0.5, 0, 0.5], ["I", "2m", 0.2254, 0, 0.708], ["I", "2n", 0.2492, 0.5, 0.2873]], "relaxed_in": "r²SCAN+rVV10", "starting_structure": "a calculated one from the Alexandria database"}, "values": {"band_gap_eV": 3.35, "gap_type": "indirect", "valence_top_at": "zone-boundary point k = (0, 0.5, 0.5)", "conduction_bottom_at": "zone-boundary point k = (0, 0, 0.5)", "least_direct_gap_eV": 3.53, "least_direct_gap_at": "zone-boundary point k = (0, 0, 0.5)", "band_gap_with_spin_orbit_eV": 3.28, "least_direct_gap_with_spin_orbit_eV": 3.44}, "ground_state": {"method": "r²SCAN+rVV10", "program": "dft", "energy_above_hull_meV_per_atom": 67, "band_gap_eV": 2.9, "band_gap_with_spin_orbit_eV": 2.85, "magnetic_order": "none"}, "run_times": {"this_property": ["HSE06 single point with band energies, 2 runs (8 atoms): 14 s (12 k-points, bands at 2 k-points) and 44 s (45 k-points, bands at 9 k-points) on 16 vCPUs (Intel Xeon).", "HSE06+SOC single point with band energies (8 atoms, 12 k-points, bands at 2 k-points): 85 s on 16 vCPUs (Intel Xeon).", "Together these used 38 vCPU-minutes."]}}